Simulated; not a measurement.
{"formula": "AgGa2Al", "space_group": "P3m1", "property": "Bader charges", "method": {"name": "r²SCAN, with Bader's analysis of the density", "program": "our DFT code", "known_error": "In our tests on over 100 crystals, our DFT code's and VASP's mean charges of an element differed by 0.01 e in the median, and by about 0.3 e at most, in perchlorates, where our DFT code's match a calculation with all the electrons."}, "notes": ["A Bader charge is not an oxidation state: in a salt it's usually smaller, and in an alloy it also counts how the atoms share the space.", "Our own script averages the atoms' charges, and gives any maximum of the density on a bond between two like atoms of a non-metal or metalloid to those atoms.", "Electrons between the atoms, as in an electride, count as an atom's unless the density has a maximum there."], "structure": {"cell": {"a": 2.926, "c": 9.362}, "sites": [["Ag", "1a", 0, 0, 0], ["Ga", "1a", 0, 0, 0.2816], ["Ga", "1b", "1/3", "2/3", 0.7612], ["Al", "1c", "2/3", "1/3", 0.5217]], "relaxed_in": "r²SCAN", "starting_structure": "a calculated one from the Alexandria database"}, "values": {"mean_charges_e": {"Ag": -0.12, "Ga": -0.18, "Al": 0.48}, "mean_basin_volumes_Å3": {"Ag": 18.7, "Ga": 18.1, "Al": 14.5}}, "ground_state": {"method": "r²SCAN", "program": "our DFT code", "energy_above_hull_meV_per_atom": 118, "magnetic_order": "none"}, "run_times": {"this_property": ["Our DFT code, r²SCAN single point with Bader charges (4 atoms, 3,549 k-points): 32 s on 4 vCPUs (Intel Xeon)."]}}